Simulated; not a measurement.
{"formula": "Sr5Sn2Te2", "space_group": "Cmce", "property": "refractive index and optical absorption", "method": {"name": "r²SCAN+rVV10 by independent particles, moved to HSE06's gap, without excitons, local fields, phonons or spin–orbit coupling", "program": "dft", "known_error": "In our tests on 54 crystals with direct gaps over 1.2 eV, it missed the refractive index measured below the gap by 3% on average, while Abbe numbers were about a quarter too high, and absorption near the edge was often only half the measured."}, "notes": ["If p, d or f levels of Te form a band edge, spin–orbit coupling mixes them, which can brighten a weak or forbidden transition, though not one that parity forbids, and can shrink the spread between polarisations.", "The onsets share the error of HSE06's gap. In our tests on 150 semiconductors to which it gave 1 to 4 eV, HSE06 missed the measured gap by 0.3 eV on average, and was up to about 1 eV too narrow in ionic ones.", "Coordinates of k are in the reciprocal axes of the conventional cell.", "The remaining notes are on the crystal's structure and ground state.", "Without spin–orbit coupling, a narrow gap in r²SCAN+rVV10 of a compound of Sb, Te, Hg or Tl can be too wide as well as too narrow."], "structure": {"cell": {"a": 16.917, "b": 8.662, "c": 8.679}, "sites": [["Sr", "4a", 0, 0, 0], ["Sr", "16g", 0.1355, 0.1706, 0.3324], ["Sn", "8f", 0, 0.1219, 0.6219], ["Te", "8d", 0.2048, 0, 0]], "relaxed_in": "r²SCAN+rVV10", "starting_structure": "a guess, made by putting other elements into another crystal's structure, and relaxing or resizing it with learned potentials"}, "values": {"refractive_index_at_long_wavelengths": 3.1, "electronic_permittivity": 9.61, "refractive_index_at_589_nm": 5.27, "refractive_index_at_589_nm_by_polarisation": {"along a": 3.59, "along b": 5.85, "along c": 6.03}, "birefringence_at_long_wavelengths": 0.188, "birefringence_at_589_nm": 2.439, "abbe_number": null, "onset_of_direct_absorption_at_1_per_μm_eV": 1.34, "onset_above_band_gap_eV": 0.02, "onset_of_direct_absorption_at_10_per_μm_eV": 1.98, "direct_absorption_at_589_nm_per_μm": 29, "efficiency_of_an_ideal_solar_cell_0.5_μm_thick_by_direct_absorption_percent": 32.6}, "ground_state": {"method": "r²SCAN+rVV10", "program": "dft", "energy_above_hull_meV_per_atom": 0, "magnetic_order": "none"}, "notes_on_the_results": {"notes": ["Every transition is moved up by 0.25 eV, which makes the least direct gap 1.33 eV, as in HSE06. That is also its band gap, to within 0.02 eV.", "The transition across r²SCAN+rVV10's least direct gap, at a point near k = (0, 0.56, 0.43), is weak: its Kane energy 2|p|²/m is 0.70 eV, as a mean over polarisations (0.00 along a, 0.89 along b and 1.2 along c). The first transition at that point whose mean Kane energy is 1 eV or more lies 1.11 eV higher.", "Some polarisation reaches 1 per μm at 1.33 eV, and at 1.54 eV all of them do, a spread of 0.21 eV. By axis, it is first reached at 1.54 eV along a, 1.33 eV along b and 1.33 eV along c.", "Up to 8 eV, the mean ε₂, smoothed by 0.1 eV, has peaks of 15 at 2.2 eV and 8.6 at 4.8 eV.", "Light of 589 nm lies above the direct gap, so the index there is the real part of a complex one, which we haven't tested and which can change fast with the wavelength. The mean index doesn't rise from 656 nm to 486, where it is 3.90 and 3.05, so it has no Abbe number.", "Sunlight (AM1.5G) offers 35.5 mA/cm² above the band gap of 1.31 eV, of which a film 500 nm thick on a mirror, with no reflection at its front, absorbs 34.8. With only the radiative loss of a perfect absorber with that gap, a film's efficiency would be 32.6%."]}, "run_times": {"this_property": ["HSE06 single point with band energies, 2 runs (18 atoms, 36 k-points): 24 s (bands at 1 k-point) and 57 s (bands at 6 k-points) on 32 vCPUs.", "r²SCAN+rVV10 single point with independent-particle optics (18 atoms, 36 k-points, 268 bands, k·p interpolation between the k-points): 3.6 min on 4 vCPUs (AMD EPYC).", "r²SCAN+rVV10 single point with independent-particle optics (18 atoms, 36 k-points, 1 k-point for the optics, 81 empty bands): 85 s on 4 vCPUs (AMD EPYC).", "Together these used 63 vCPU-minutes."]}}